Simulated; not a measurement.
{"material": "TiCu₂Al on β-Ga₂O₃(100)", "family": "contacts to zinc oxide and gallium oxide", "design": {"semiconductor": "beta-Ga2O3", "face": "(100)", "contact": "TiCu2Al"}, "name": "TiCu₂Al on β-Ga₂O₃(100)", "semiconductor": "beta-Ga2O3", "semiconductor_face": "(100)", "contact": "TiCu2Al", "contact_structure": "relaxed from COD 1541231", "contact_space_group": "Fm-3m", "spin": "none, so any magnetic order is left out", "terminating_element": null, "segregated_element": null, "method": "Periodic cells of alternating semiconductor and contact, each with two interfaces and its own orientation of the contact, which takes the strain. The learned potential PET-MAD chose each cell's endings and arrangement. The DFT code then relaxed all but the semiconductor's middle in r²SCAN (PAW, 480 eV). A barrier joins r²SCAN's Fermi level to the bulk's HSE06 band edges through the electrostatic potential in that middle. It and the interface energy are means of the cell's two interfaces. The interface energy is against the bulk semiconductor and the strained contact, whose strain energy is the learned potential's, at the chemical potentials given, which are in the middle of any range that is left free, and against the pure element for any added atoms. That with no reservoir has each cell at the potentials that favour it least, of those that the two crystals allow. A relaxation has settled once its forces are under 0.12 eV/Å and the next step promises under 0.03 eV, or once they are under 0.35 eV/Å and two steps have gained under 0.03 eV.", "check_against_measurements": {"summary": "This method failed its comparison with measurements on such contacts. Against published electron barriers of 28 contacts on ZnO and β-Ga₂O₃, it was 0.57 eV off (root mean square), and 0.28 eV too low on average. The difference between two contacts was 0.75 eV off, which is worse than the 0.25 eV of predicting none, as it makes barriers vary with the metal far more than measured ones do. Compounds and interface energies are unchecked. That comparison came before the search was made to favour stoichiometric faces, and a rerun of most of its cases was still worse than predicting none. The calculated gaps of ZnO and β-Ga₂O₃ are only 2.50 and 4.19 eV, against a measured 3.35 (as quoted in Allen's thesis, University of Canterbury, 2008) and 4.88 (as quoted by Mock et al., Physical Review B 96, 245205, 2017), so hole barriers are probably too low. So these values are this method's, and aren't known to be a real contact's.", "properties": {}}, "notes": ["every interface is clean and at 0 K; the search lets the outer 3 to 4 Å of each crystal mix, which for a reactive metal can take up most or all of the contact, as that may be only 11 Å thick", "the search is short and can miss the lowest arrangement, and the barriers have no image lowering or band bending", "the k-mesh is shifted to leave out the zone's centre, so states at a band's very edge aren't sampled; a negative barrier means that the Fermi level lies in the band, and its size is rough", "in choosing the cells, any more or less O than a stoichiometric face has was priced at whichever end of the semiconductor's range of chemical potentials favours it least"], "caution": "Some of these results are doubtful; see the notes after them.", "electron_barrier_eV": 0.08, "hole_barrier_eV": 4.1, "hse06_band_gap_eV": 4.19, "interface_energy_J_per_m2": -1.36, "interface_energy_with_no_reservoir_J_per_m2": -0.26, "values_are": "means over the cells", "cells_without_a_result": 0, "barrier_standard_error_eV": 0.4, "barrier_standard_error_is": "from the difference between a cell's two interfaces", "chemical_potentials_against_the_elements_eV": {"Ga": -2.61, "O": -1.74, "Ti": -0.46, "Cu": -0.23, "Al": -0.46}, "cells": [{"contact_face": "(100)", "contact_strains_percent": [1.6, -2.9], "area_angstrom2": 35.3, "formula": "Al11Cu16Ga36O56Ti11", "electron_barrier_eV": 0.08, "hole_barrier_eV": 4.1, "interface_energy_J_per_m2": -1.36, "rough_electron_barriers_at_the_semiconductors_upper_and_lower_faces_from_the_field_in_its_middle_eV": [-0.32, 0.49], "k_mesh": [6, 4, 1], "largest_force_eV_per_angstrom": 0.025, "relaxation_settled": true, "thickest_mixed_layer_angstrom": 2.2, "contact_atoms": 38, "contact_atoms_over_3.6_angstrom_from_the_semiconductors": 21, "structure_from_the_learned_potential": {"lattice_angstrom": [[0.0, 5.808, 0.0], [-6.077, 0.0, 0.0], [0.533, -0.977, 42.912]], "species": ["Al", "Ti", "Al", "Ti", "Cu", "Cu", "Cu", "Cu", "Al", "Al", "Ti", "Ti", "Ga", "Ga", "O", "Ti", "O", "Al", "O", "O", "O", "O", "O", "O", "Ga", "Ga", "Ga", "Ga", "O", "O", "O", "O", "Ga", "Ga", "Ga", "Ga", "O", "O", "O", "O", "O", "O", "O", "O", "Ga", "Ga", "Ga", "Ga", "O", "O", "O", "O", "Ga", "Ga", "Ga", "Ga", "O", "O", "O", "O", "O", "O", "O", "O", "Ga", "Ga", "Ga", "Ga", "O", "O", "O", "O", "Ga", "Ga", "Ga", "Ga", "O", "O", "O", "O", "O", "O", "O", "O", "Ga", "Ga", "Ga", "Ga", "O", "O", "O", "O", "Ga", "Ga", "Ga", "Ga", "O", "O", "O", "O", "O", "Al", "O", "O", "O", "Al", "Ti", "Ga", "Ti", "Ga", "Cu", "Cu", "Cu", "Cu", "Ti", "Ti", "Al", "Al", "Cu", "Cu", "Cu", "Cu", "Ti", "Ti", "Al", "Al", "Cu", "Cu", "Cu", "Cu"], "cartesian_positions_angstrom": [[-2.055, 5.252, -19.179], [-2.029, 2.345, -19.129], [-5.107, 2.351, -19.059], [-5.103, 5.236, -19.086], [-3.475, 3.853, -17.676], [-3.513, 0.86, -17.652], [-0.631, 0.799, -17.584], [-0.671, 3.923, -17.527], [-1.945, 2.362, -16.189], [-5.129, 5.235, -16.174], [-4.981, 2.424, -16.11], [-2.449, 5.284, -15.719], [-3.377, 1.908, -14.202], [-0.055, 1.471, -14.036], [-2.733, 5.279, -13.749], [-4.548, 4.38, -13.323], [-0.055, 5.546, -13.153], [-1.454, 4.332, -12.815], [-0.113, 3.042, -12.829], [-2.937, 3.058, -12.77], [-4.542, 4.247, -11.14], [-1.544, 4.321, -11.014], [-4.551, 1.56, -10.996], [-1.515, 1.611, -10.911], [-6.048, 2.768, -10.836], [-3.056, 2.776, -10.819], [-4.561, 5.771, -10.047], [-1.519, 0.042, -9.945], [-3.067, 0.02, -8.989], [-6.05, 0.018, -8.988], [-6.062, 2.936, -8.932], [-3.049, 2.932, -8.921], [-1.515, 2.926, -7.869], [-4.557, 2.924, -7.841], [-3.044, 5.737, -7.03], [-6.071, 5.738, -7.028], [-1.518, 4.536, -7.008], [-4.558, 4.525, -6.966], [-1.516, 1.338, -6.916], [-4.559, 1.336, -6.892], [-3.033, 0.154, -5.066], [-0.004, 0.154, -5.064], [-3.038, 2.77, -4.931], [0.0, 2.77, -4.931], [-1.519, 1.561, -4.864], [-4.557, 1.561, -4.864], [-3.038, 4.38, -4.054], [0.0, 4.38, -4.054], [-1.519, 4.423, -3.02], [-4.557, 4.423, -3.02], [-1.519, 1.426, -2.931], [-4.557, 1.426, -2.931], [0.0, 1.469, -1.897], [-3.038, 1.469, -1.897], [-1.519, 4.288, -1.087], [-4.557, 4.288, -1.087], [0.0, 3.079, -1.02], [-3.038, 3.079, -1.02], [0.0, 5.69, -0.913], [-3.038, 5.69, -0.913], [-1.519, 4.504, 0.913], [-4.557, 4.504, 0.913], [-1.519, 1.308, 1.02], [-4.557, 1.308, 1.02], [0.0, 0.099, 1.087], [-3.038, 0.099, 1.087], [-1.519, 2.918, 1.897], [-4.557, 2.918, 1.897], [0.0, 2.961, 2.931], [-3.038, 2.961, 2.931], [0.0, 5.772, 3.02], [-3.038, 5.772, 3.02], [-4.557, 0.006, 4.054], [-1.519, 0.006, 4.054], [0.0, 2.826, 4.864], [-3.038, 2.826, 4.864], [-4.557, 1.616, 4.931], [-1.519, 1.616, 4.931], [-4.558, 4.237, 5.085], [-1.518, 4.238, 5.086], [-3.037, 3.046, 6.921], [-0.001, 3.047, 6.923], [-3.039, 5.644, 7.048], [-0.001, 5.652, 7.049], [-4.562, 4.444, 7.038], [-1.518, 4.444, 7.042], [-3.038, 1.461, 7.864], [-6.068, 1.466, 7.876], [-1.522, 1.476, 8.946], [-4.546, 1.484, 8.953], [-4.566, 4.329, 9.021], [-1.523, 4.329, 9.037], [-3.051, 4.382, 10.007], [-0.001, 4.331, 10.042], [-1.468, 1.516, 10.83], [-4.59, 1.528, 10.858], [-6.066, 2.744, 10.998], [-3.061, 0.17, 10.993], [-6.06, 0.111, 11.074], [-3.043, 2.835, 11.126], [-1.774, 1.432, 12.822], [-3.002, 5.808, 12.879], [-1.66, 4.534, 12.964], [-4.251, 4.387, 12.969], [-4.444, 1.191, 12.978], [-2.794, 3.07, 13.037], [-6.033, 5.542, 13.157], [-1.269, 1.369, 14.951], [-4.612, 1.392, 14.985], [-4.502, 4.323, 15.026], [-2.709, 3.023, 15.885], [-2.842, 5.699, 16.156], [-0.165, 5.512, 16.278], [-0.09, 2.987, 16.301], [-4.457, 4.252, 17.747], [-1.546, 1.404, 17.761], [-4.552, 1.36, 17.771], [-1.57, 4.263, 17.867], [0.023, 2.836, 19.274], [-3.039, 5.749, 19.323], [-3.05, 2.792, 19.356], [0.017, 5.71, 19.265], [-1.511, 4.274, 20.806], [-4.576, 1.361, 20.782], [-4.557, 4.275, 20.797], [-1.501, 1.363, 20.801], [0.035, 5.726, 22.312], [-3.064, 2.798, 22.293], [-3.071, 5.741, 22.31], [0.029, 2.812, 22.292]]}, "structure_relaxed_in_r2scan": {"lattice_angstrom": [[0.0, 5.808, 0.0], [-6.077, 0.0, 0.0], [0.528, -1.031, 42.784]], "species": ["Al", "Ti", "Al", "Ti", "Cu", "Cu", "Cu", "Cu", "Al", "Al", "Ti", "Ti", "Ga", "Ga", "O", "Ti", "O", "Al", "O", "O", "O", "O", "O", "O", "Ga", "Ga", "Ga", "Ga", "O", "O", "O", "O", "Ga", "Ga", "Ga", "Ga", "O", "O", "O", "O", "O", "O", "O", "O", "Ga", "Ga", "Ga", "Ga", "O", "O", "O", "O", "Ga", "Ga", "Ga", "Ga", "O", "O", "O", "O", "O", "O", "O", "O", "Ga", "Ga", "Ga", "Ga", "O", "O", "O", "O", "Ga", "Ga", "Ga", "Ga", "O", "O", "O", "O", "O", "O", "O", "O", "Ga", "Ga", "Ga", "Ga", "O", "O", "O", "O", "Ga", "Ga", "Ga", "Ga", "O", "O", "O", "O", "O", "Al", "O", "O", "O", "Al", "Ti", "Ga", "Ti", "Ga", "Cu", "Cu", "Cu", "Cu", "Ti", "Ti", "Al", "Al", "Cu", "Cu", "Cu", "Cu", "Ti", "Ti", "Al", "Al", "Cu", "Cu", "Cu", "Cu"], "cartesian_positions_angstrom": [[-2.001, 5.318, -19.108], [-1.975, 2.432, -19.056], [-5.068, 2.428, -18.988], [-5.065, 5.298, -19.026], [-3.411, 3.929, -17.61], [-3.471, 0.949, -17.644], [-0.585, 0.865, -17.548], [-0.663, 4.031, -17.41], [-1.874, 2.404, -16.154], [-5.1, 5.324, -16.172], [-4.919, 2.512, -16.067], [-2.481, 5.415, -15.682], [-3.352, 1.889, -14.194], [-0.023, 1.476, -14.044], [-2.741, 5.245, -13.721], [-4.53, 4.369, -13.478], [-0.067, 5.518, -13.226], [-1.441, 4.317, -12.821], [-0.113, 3.022, -12.796], [-2.939, 3.034, -12.754], [-4.554, 4.208, -11.027], [-1.557, 4.351, -11.008], [-4.546, 1.552, -10.922], [-1.515, 1.654, -10.838], [-6.024, 2.79, -10.847], [-3.071, 2.811, -10.827], [-4.562, 5.756, -10.017], [-1.523, 0.06, -9.946], [-3.058, 0.016, -8.946], [-6.064, 0.013, -8.949], [-6.067, 2.933, -8.896], [-3.046, 2.932, -8.884], [-1.516, 2.93, -7.865], [-4.559, 2.928, -7.842], [-3.043, 5.73, -7.025], [-6.075, 5.732, -7.025], [-1.52, 4.524, -6.942], [-4.56, 4.521, -6.92], [-1.518, 1.338, -6.876], [-4.559, 1.336, -6.862], [-3.037, 0.164, -5.026], [-0.004, 0.164, -5.025], [-3.038, 2.77, -4.931], [0.0, 2.77, -4.931], [-1.519, 1.561, -4.864], [-4.557, 1.561, -4.864], [-3.038, 4.38, -4.054], [0.0, 4.38, -4.054], [-1.519, 4.423, -3.02], [-4.557, 4.423, -3.02], [-1.519, 1.426, -2.931], [-4.557, 1.426, -2.931], [0.0, 1.469, -1.897], [-3.038, 1.469, -1.897], [-1.519, 4.288, -1.087], [-4.557, 4.288, -1.087], [0.0, 3.079, -1.02], [-3.038, 3.079, -1.02], [0.0, 5.69, -0.913], [-3.038, 5.69, -0.913], [-1.519, 4.504, 0.913], [-4.557, 4.504, 0.913], [-1.519, 1.308, 1.02], [-4.557, 1.308, 1.02], [0.0, 0.099, 1.087], [-3.038, 0.099, 1.087], [-1.519, 2.918, 1.897], [-4.557, 2.918, 1.897], [0.0, 2.961, 2.931], [-3.038, 2.961, 2.931], [0.0, 5.772, 3.02], [-3.038, 5.772, 3.02], [-4.557, 0.006, 4.054], [-1.519, 0.006, 4.054], [0.0, 2.826, 4.864], [-3.038, 2.826, 4.864], [-4.557, 1.616, 4.931], [-1.519, 1.616, 4.931], [-4.562, 4.226, 5.042], [-1.52, 4.227, 5.044], [-3.04, 3.044, 6.875], [-0.004, 3.046, 6.878], [-3.043, 5.651, 6.963], [-0.006, 5.663, 6.977], [-4.566, 4.45, 7.03], [-1.522, 4.449, 7.04], [-3.046, 1.45, 7.841], [-6.068, 1.462, 7.864], [-1.529, 1.469, 8.885], [-4.546, 1.478, 8.903], [-4.575, 4.33, 8.962], [-1.531, 4.334, 8.987], [-3.066, 4.354, 9.986], [-0.004, 4.341, 10.024], [-1.473, 1.503, 10.797], [-4.592, 1.515, 10.863], [-6.065, 2.731, 10.893], [-3.075, 0.153, 10.909], [-6.06, 0.122, 10.992], [-3.044, 2.81, 11.045], [-1.772, 1.406, 12.702], [-3.009, 5.779, 12.811], [-1.638, 4.523, 12.883], [-4.191, 4.362, 12.896], [-4.484, 1.173, 12.892], [-2.764, 3.078, 13.034], [-6.09, 5.62, 13.154], [-1.234, 1.358, 15.036], [-4.528, 1.449, 14.943], [-4.551, 4.408, 15.019], [-2.682, 3.08, 15.844], [-2.831, 5.706, 16.162], [-0.053, 5.613, 16.452], [-0.003, 2.974, 16.348], [-4.382, 4.246, 17.787], [-1.536, 1.444, 17.809], [-4.49, 1.371, 17.758], [-1.529, 4.279, 17.845], [0.078, 2.849, 19.261], [-2.99, 5.756, 19.333], [-3.01, 2.822, 19.381], [0.062, 5.729, 19.206], [-1.463, 4.288, 20.778], [-4.529, 1.373, 20.759], [-4.518, 4.3, 20.788], [-1.457, 1.375, 20.782], [0.06, 5.746, 22.275], [-3.019, 2.82, 22.256], [-3.012, 5.755, 22.299], [0.071, 2.826, 22.252]]}}], "notes_on_the_results": {"notes": ["in cell 1 one or more of the contact's atoms have at least four O neighbours, as in their oxide, which the mixed layer's thickness can miss; the barrier is that of this reacted interface", "at electron barriers under 0.31 eV the Fermi level is inside r²SCAN's own conduction band, whose electrons may hold the barrier up", "in its cell the two crystals have mixed, so the interface isn't abrupt: the barrier there is that of the mixed layer found, and not of the contact's own crystal and face, and the interface energy includes the heat of that reaction, as far as this thin cell and short search let it go", "the search could add or remove atoms at the chemical potentials given, as if from a reservoir, and the interface energy includes what that gained; had the two crystals been their only source, with pure elements left over, the same cells would give −0.26 J/m², or less if those elements reacted in turn", "the valence edge is the highest level on the k-mesh, without spin–orbit coupling, so the gap and the hole barrier may be a little over this method's converged values"]}, "run_times": ["structure search with the learned potential PET-MAD (130 atoms): 413 s on 16 vCPUs (Intel Xeon).", "r²SCAN relaxation (130 atoms): 238 s on 16 vCPUs (AMD EPYC).", "r²SCAN single point (130 atoms): 794 s on 16 vCPUs (AMD EPYC)."]}